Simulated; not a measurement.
{"formula": "LiSrGe2", "space_group": "Pnma", "property": "Bader charges", "method": {"name": "r²SCAN, with Bader's analysis of the density", "program": "our DFT code", "known_error": "In our tests on over 100 crystals, our DFT code's and VASP's mean charges of an element differed by 0.01 e in the median, and by about 0.3 e at most, in perchlorates, where our DFT code's match a calculation with all the electrons."}, "notes": ["Sites are numbered by element in the order of the structure's list, and are given only where an element's atoms differ by 0.05 e or more.", "A Bader charge is not an oxidation state: in a salt it's usually smaller, and in an alloy it also counts how the atoms share the space.", "Our own script averages the atoms' charges, and gives any maximum of the density on a bond between two like atoms of a non-metal or metalloid to those atoms.", "Electrons between the atoms, as in an electride, count as an atom's unless the density has a maximum there."], "structure": {"cell": {"a": 7.159, "b": 4.471, "c": 11.57}, "sites": [["Li", "4c", 0.1237, 0.25, 0.0607], ["Sr", "4c", 0.1368, 0.25, 0.356], ["Ge", "4c", 0.0362, 0.25, 0.8386], ["Ge", "4c", 0.1926, 0.25, 0.6453]], "relaxed_in": "r²SCAN", "starting_structure": "a calculated one from the Materials Project"}, "values": {"mean_charges_e": {"Li": 0.85, "Sr": 1.38, "Ge": -1.12}, "charges_of_unlike_sites_e": {"Ge1": -1.16, "Ge2": -1.07}, "mean_basin_volumes_Å3": {"Li": 3.9, "Sr": 20.5, "Ge": 34.1}}, "ground_state": {"method": "r²SCAN", "program": "our DFT code", "energy_above_hull_meV_per_atom": 0, "magnetic_order": "none"}, "run_times": {"this_property": ["Our DFT code, r²SCAN single point with Bader charges (16 atoms, 240 k-points): 16 s on 16 vCPUs (AMD EPYC)."]}}